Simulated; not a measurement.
{"formula": "CsPbBr3", "space_group": "P4/mbm", "property": "refractive index and optical absorption", "method": {"name": "r²SCAN with spin–orbit coupling, by independent particles, with the shift that would give HSE06's gap without the coupling, and without excitons, local fields or phonons", "program": "dft", "known_error": "In our tests it missed 15 measured gaps of compounds of Tl, Pb or Bi by 0.4 eV on average, mostly too low, and eight refractive indices were 4% too high."}, "notes": ["Each transition is smeared by 0.1 eV, which limits how well an onset is placed.", "If this is a halide perovskite, its gap with the coupling is far too narrow: in our tests by 0.5 eV with germanium, and in static cubic cells by 1.1 to 2.1 with tin and 1.5 with lead.", "The remaining notes are on the crystal's structure and ground state.", "Without spin–orbit coupling, the gap in r²SCAN+rVV10 of a halide of Tl or Pb is typically about 10% too narrow.", "With spin–orbit coupling a gap in r²SCAN+rVV10 is usually too narrow, so it needn't be nearer the real one than the gap without."], "caution": "Some of these results are doubtful; see the notes after them.", "structure": {"cell": {"a": 8.115, "c": 5.999}, "sites": [["Cs", "2c", 0, 0.5, 0.5], ["Pb", "2a", 0, 0, 0], ["Br", "2b", 0, 0, 0.5], ["Br", "4g", 0.1837, 0.6837, 0]], "relaxed_in": "r²SCAN+rVV10", "starting_structure": "a calculated one from the Materials Cloud three-dimensional crystals database, as copied in the data set Massive Atomic Diversity"}, "values": {"refractive_index_at_long_wavelengths": 2.13, "electronic_permittivity": 4.55, "refractive_index_at_589_nm": 2.38, "refractive_index_at_589_nm_by_polarisation": {"across c": 2.33, "along c": 2.48}, "birefringence_at_long_wavelengths": 0.069, "birefringence_at_589_nm": 0.145, "abbe_number": null, "onset_of_direct_absorption_at_1_per_μm_eV": 1.46, "onset_above_band_gap_eV": 0.1, "onset_of_direct_absorption_at_10_per_μm_eV": 2.78, "direct_absorption_at_589_nm_per_μm": 3.5, "efficiency_of_an_ideal_solar_cell_0.5_μm_thick_by_direct_absorption_percent": 27.9}, "ground_state": {"method": "r²SCAN+rVV10", "program": "dft", "energy_above_hull_meV_per_atom": 19, "magnetic_order": "none"}, "notes_on_the_results": {"notes": ["Every transition is moved up by 0.25 eV, which without the coupling would make the least direct gap 2.37 eV, as in HSE06. The coupling narrows r²SCAN's least direct gap by 1.02 eV, to 1.10 eV, which the shift makes 1.36 eV. It narrows r²SCAN's band gap by 1.02 eV, and the same change turns the 2.37 eV in HSE06 into 1.36 eV.", "The polarisations' onsets lie close together: their spread, from where one reaches 1 per μm to where all do, is 0.04 eV.", "Up to 8 eV, the mean ε₂, smoothed by 0.1 eV, has a peak of 5.0 at 4.4 eV.", "Light of 589 nm lies above the direct gap, so the index there is the real part of a complex one, which we haven't tested and which can change fast with the wavelength. The mean index rises by 0.1885 from 656 to 486 nm, for an Abbe number of 7.3, which doesn't count, since the crystal absorbs at or near those wavelengths.", "Sunlight (AM1.5G) offers 34.5 mA/cm² above the band gap of 1.36 eV, of which a film 500 nm thick on a mirror, with no reflection at its front, absorbs 28.7. With only the radiative loss of a perfect absorber with that gap, a film's efficiency would be 27.9%.", "Without the coupling, by the same functional and shift, absorption would reach 1 per μm at 2.51 eV, which is 0.14 eV above its band gap of 2.37 eV; the spread between polarisations would be 0.31 eV; the index at 589 nm would be 2.20; a film's efficiency would be 12.1%.", "The remaining notes are on the crystal's structure and ground state.", "The crystal lies 19 meV per atom above another structure of this formula, one from the Materials Project in space group Pnma."]}, "run_times": {"this_property": ["r²SCAN single point, 2 runs (10 atoms): 7 s (24 k-points) and 12 s (175 k-points) on 4 vCPUs (AMD EPYC).", "r²SCAN single point with band energies (10 atoms, 24 k-points, bands at 59 k-points): 8 s on 16 vCPUs (AMD EPYC).", "r²SCAN single point with band energies (10 atoms, 24 k-points, bands at 15 k-points): 10 s on 4 vCPUs (AMD EPYC).", "HSE06 single point with band energies (10 atoms, 36 k-points, bands at 2 k-points): 17 s on 16 vCPUs (AMD EPYC).", "r²SCAN+SOC single point with band energies (10 atoms, 24 k-points, with a search for the band edges over many further k-points): 12 s on 16 vCPUs (AMD EPYC).", "r²SCAN+SOC single point with independent-particle optics (10 atoms, 54 k-points, 3,456-point k-mesh for the optics, 222 bands): 7.6 min on 16 vCPUs (AMD EPYC).", "r²SCAN single point with independent-particle optics (10 atoms, 54 k-points, 3,456-point k-mesh for the optics, 111 bands): 50 s on 16 vCPUs (AMD EPYC).", "r²SCAN single point with independent-particle optics (10 atoms, 48 k-points, 12-point k-mesh for the optics, 111 bands, k·p interpolation between the k-points): 50 s on 4 vCPUs (AMD EPYC).", "Together these used 2.5 vCPU-hours."]}}